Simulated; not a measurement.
{"material": "amorphous Si₀.₈Al₀.₂O₁.₉ on monolayer MoSe₂", "family": "amorphous insulators on monolayer channels", "design": {"channel": "MoSe2", "host": "Si", "guest": "Al", "share": 0.2, "nitrogen": 0}, "what": "one periodic stack of amorphous Si₀.₈Al₀.₂O₁.₉ and monolayer MoSe₂, with two interfaces", "formula": "Al10Mo12H8O99Se24Si40", "method": "A stack is periodic, with one perfect trigonal prismatic sheet of 12 formula units between the two faces of a film of the insulator. The film was melted and quenched alone by the learned potential PET-MAD, with every mass set to 25 u, and four hydrogens on each face, which extra anions balance (two H₂O in an oxide). Restraints kept it within 21 Å, the anions apart, and each hydrogen on an anion near its face. That potential, with D3's dispersion, laid the sheet on the film and set the stack's height. Then r²SCAN+rVV10 relaxed its atoms for up to about eight steps at Γ, and r²SCAN at one other k-point lined up the sheet and the film's middle by the potentials at their atoms. The insulator's edges are medians over 6 cells of the glass alone, which PET-MAD quenched and r²SCAN relaxed. They are from PBE0 with 1/ε∞ of exact exchange, in one snapshot of PET-MAD's zero-point and 300 K vibrations. The sheet is cut from the 2H crystal, as r²SCAN+rVV10 relaxes that. Its edges are the free sheet's in HSE06, each moved as spin–orbit coupling moves r²SCAN's. The code is our DFT code, but for the crystal, the spin–orbit shifts and the glass's ε∞, which are VASP's.", "check_against_measurements": {"summary": "This method failed its check, against 20 barriers for holes by photoemission on MoS₂ and WS₂ of one or more layers. A change of insulator was 1.31 eV off (root mean square), where 0.5 was allowed and predicting no change gives 1.28. The values were 1.0 eV off, and the worst, one each of TiO₂ and ZnO, 2.5 eV. Three changes of channel on silica were 0.95 eV off, against 0.57. Six conduction edges by internal photoemission were from 0.4 eV too low to 1.4 eV too high. These figures are from before hydrogen was tethered to the anions in the melt. The channel's gap, which the barrier for electrons subtracts, is unchecked, as are the density, the permittivity and the bonds.", "properties": {}}, "caveats": ["The barriers rest on the dipoles of the film's faces, which the potential and the assumed amount of hydrogen set, and the standard errors leave that out. The potential feels no long-range field, and nothing keeps a film unpolarised. So a stack's barriers are for the film's middle, between faces whose own can differ by 2 eV. An insulator that is grown on a sheet may meet it quite differently, and its screening of the sheet's gap isn't included.", "A stack has a gap if r²SCAN gives it over 0.3 eV at its one k-point. The others are averaged in, and the mean is unsound if they are the majority.", "By our own rule, a cell is partly crystallised if its cations' strongest Bragg peak is over half a perfect crystal's. Glassy ones have 0.15 to 0.4 of it, and some lie between.", "The hybrid's gaps of these glasses can miss those of real films by about 2 eV either way. Silica's is 9.9 eV against a measured 8.9 (Afanas'ev and Stesmans, 2000).", "The quick quench leaves defects in some films, such as molecules of water, or silicon with under four anions."], "this_stack": {"electron_barrier_ev": 1.973, "hole_barrier_ev": 5.205, "r2scan_gap_at_one_k_point_ev": 1.996}, "mean_of_all_stacks": {"electron_barrier_ev": 2.297, "hole_barrier_ev": 4.881, "percent_with_a_gap": 100.0}, "partly_crystallised": false, "strongest_bragg_peak_of_the_cations": 0.19, "closest_pair_across_without_hydrogen": {"atoms": "Se–O", "angstrom": 2.95}, "hydrogens_on_no_anion": 0, "oxygens_with_two_or_more_hydrogens": 0, "silicons_with_under_four_anions": 0, "quench_ps": 14.1, "structure_from_learned_potential": {"lattice_angstrom": [[11.46, 0.0, 0.0], [-5.73, 9.924, 0.0], [0.0, 0.0, 27.813]], "sites_fractional": [["Mo", 0.1674, 0.673, 0.0657], ["Se", 0.8354, 0.3384, 0.0082], ["Se", 0.835, 0.3392, 0.1265], ["Mo", 0.3342, 0.0057, 0.0659], ["Se", 0.0001, 0.6726, 0.0064], ["Se", 0.0024, 0.6729, 0.1258], ["Mo", 0.1674, 0.1721, 0.0664], ["Se", 0.8337, 0.839, 0.0072], ["Se", 0.8341, 0.8394, 0.1261], ["Mo", 0.3345, 0.5056, 0.0656], ["Se", 0.0007, 0.1718, 0.0073], ["Se", 0.0012, 0.1716, 0.1263], ["Mo", 0.5009, 0.8409, 0.065], ["Se", 0.1669, 0.5049, 0.0069], ["Se", 0.1691, 0.5071, 0.1257], ["Mo", 0.5001, 0.3383, 0.0663], ["Se", 0.1668, 0.0056, 0.007], ["Se", 0.1678, 0.0056, 0.1257], ["Mo", 0.6677, 0.6738, 0.0663], ["Se", 0.3347, 0.3383, 0.0062], ["Se", 0.3333, 0.3392, 0.1254], ["Mo", 0.834, 0.0057, 0.0666], ["Se", 0.5017, 0.6726, 0.0061], ["Se", 0.4996, 0.6756, 0.1241], ["Mo", 0.6679, 0.1721, 0.0668], ["Se", 0.3333, 0.8397, 0.0057], ["Se", 0.3342, 0.8391, 0.125], ["Mo", 0.8362, 0.5062, 0.0666], ["Se", 0.5018, 0.1729, 0.0067], ["Se", 0.5001, 0.172, 0.1258], ["Mo", 0.0007, 0.8388, 0.0664], ["Se", 0.6682, 0.5063, 0.0076], ["Se", 0.6681, 0.506, 0.1254], ["Mo", 0.0013, 0.3382, 0.0672], ["Se", 0.6691, 0.0075, 0.0063], ["Se", 0.6665, 0.005, 0.1258], ["Si", 0.8214, 0.4995, 0.6816], ["O", 0.6571, 0.8976, 0.4123], ["Si", 0.7981, 0.8048, 0.8732], ["Si", 0.1961, 0.8622, 0.8582], ["O", 0.0546, 0.4654, 0.5651], ["O", 0.9166, 0.9443, 0.8956], ["O", 0.3749, 0.6337, 0.892], ["Si", 0.9852, 0.8647, 0.7945], ["O", 0.686, 0.4029, 0.5404], ["O", 0.1914, 0.7333, 0.8838], ["O", 0.9469, 0.858, 0.2698], ["Si", 0.9927, 0.6488, 0.3791], ["O", 0.0957, 0.4258, 0.8906], ["Si", 0.4106, 0.8894, 0.7933], ["O", 0.8329, 0.545, 0.3786], ["O", 0.1259, 0.5551, 0.7163], ["O", 0.6743, 0.4198, 0.6572], ["Si", 0.3211, 0.4035, 0.3125], ["O", 0.6523, 0.7934, 0.8832], ["Si", 0.5433, 0.0121, 0.6486], ["O", 0.0636, 0.8022, 0.8228], ["O", 0.0507, 0.7191, 0.4314], ["O", 0.0094, 0.6983, 0.5293], ["Si", 0.9691, 0.8171, 0.6818], ["O", 0.6412, 0.9577, 0.6728], ["O", 0.0529, 0.5513, 0.3647], ["Si", 0.5393, 0.2732, 0.6602], ["Si", 0.7241, 0.4237, 0.4118], ["O", 0.885, 0.1928, 0.8933], ["Al", 0.1395, 0.1844, 0.7736], ["O", 0.4999, 0.4334, 0.5181], ["O", 0.4391, 0.264, 0.7023], ["O", 0.6137, 0.775, 0.7427], ["O", 0.5736, 0.0236, 0.5909], ["O", 0.8346, 0.1243, 0.4471], ["O", 0.0653, 0.2399, 0.5462], ["O", 0.2985, 0.485, 0.4929], ["Si", 0.8714, 0.2194, 0.7752], ["O", 0.2683, 0.9606, 0.5831], ["O", 0.2932, 0.7713, 0.7609], ["O", 0.4494, 0.7245, 0.2484], ["O", 0.3131, 0.2803, 0.7794], ["O", 0.8101, 0.991, 0.2574], ["Si", 0.2036, 0.5773, 0.3586], ["Si", 0.2362, 0.8637, 0.6309], ["Si", 0.4223, 0.7944, 0.2948], ["O", 0.3478, 0.3067, 0.3451], ["Si", 0.0508, 0.1961, 0.663], ["O", 0.5326, 0.5018, 0.7425], ["O", 0.5782, 0.4287, 0.8915], ["Si", 0.6745, 0.5167, 0.5103], ["O", 0.8878, 0.6568, 0.6711], ["O", 0.2275, 0.342, 0.2646], ["Si", 0.7403, 0.517, 0.8827], ["O", 0.7302, 0.667, 0.5294], ["O", 0.5946, 0.0154, 0.4833], ["Al", 0.0849, 0.0401, 0.8766], ["Al", 0.5136, 0.3007, 0.5529], ["O", 0.3351, 0.9477, 0.8266], ["O", 0.4497, 0.1335, 0.524], ["Al", 0.5589, 0.0657, 0.535], ["O", 0.0329, 0.6899, 0.2491], ["Si", 0.1927, 0.2396, 0.5732], ["Si", 0.279, 0.0349, 0.5343], ["Si", 0.3507, 0.0127, 0.3016], ["O", 0.0783, 0.1622, 0.7165], ["O", 0.9327, 0.3041, 0.7275], ["Si", 0.8103, 0.8594, 0.2802], ["O", 0.5281, 0.9867, 0.7578], ["O", 0.2789, 0.6968, 0.3201], ["O", 0.6978, 0.5053, 0.4542], ["O", 0.6838, 0.7248, 0.2579], ["Si", 0.2398, 0.6121, 0.7576], ["O", 0.0302, 0.3821, 0.4739], ["O", 0.9889, 0.8435, 0.739], ["Al", 0.2028, 0.5424, 0.4666], ["Al", 0.4454, 0.2311, 0.3516], ["Si", 0.5222, 0.6332, 0.2553], ["Al", 0.0962, 0.6308, 0.5611], ["O", 0.1229, 0.8768, 0.6609], ["O", 0.3564, 0.0544, 0.3571], ["O", 0.0713, 0.0312, 0.809], ["O", 0.097, 0.357, 0.6579], ["O", 0.7862, 0.2818, 0.8011], ["Al", 0.2208, 0.6039, 0.8681], ["O", 0.7175, 0.8768, 0.4989], ["Si", 0.7318, 0.3866, 0.7872], ["O", 0.7926, 0.3389, 0.4351], ["O", 0.8838, 0.8814, 0.663], ["Si", 0.1128, 0.7604, 0.4849], ["O", 0.4571, 0.5452, 0.3044], ["Si", 0.5035, 0.7168, 0.8575], ["O", 0.5864, 0.1617, 0.6678], ["O", 0.1929, 0.6736, 0.498], ["O", 0.4621, 0.2521, 0.6097], ["Al", 0.6445, 0.94, 0.7394], ["Si", 0.0327, 0.2661, 0.8682], ["Si", 0.0973, 0.36, 0.2799], ["O", 0.5685, 0.3154, 0.7836], ["O", 0.814, 0.4605, 0.9185], ["O", 0.9194, 0.4495, 0.6582], ["O", 0.1824, 0.7149, 0.6106], ["O", 0.4557, 0.1782, 0.2844], ["O", 0.1977, 0.4392, 0.3343], ["O", 0.7968, 0.6736, 0.8968], ["O", 0.983, 0.2156, 0.3006], ["O", 0.8345, 0.8068, 0.8161], ["O", 0.0488, 0.4477, 0.2546], ["O", 0.1853, 0.5472, 0.8097], ["O", 0.317, 0.3952, 0.5759], ["O", 0.2029, 0.9437, 0.2785], ["O", 0.5107, 0.6147, 0.8186], ["O", 0.7808, 0.5006, 0.8286], ["O", 0.7845, 0.8638, 0.3378], ["Si", 0.702, 0.9767, 0.4623], ["Si", 0.4585, 0.3399, 0.7536], ["O", 0.8379, 0.2521, 0.5231], ["O", 0.0152, 0.2511, 0.8085], ["O", 0.1835, 0.9709, 0.8921], ["O", 0.4785, 0.8268, 0.8297], ["O", 0.4264, 0.9342, 0.2825], ["O", 0.7947, 0.0619, 0.766], ["Si", 0.509, 0.6243, 0.7596], ["Si", 0.4018, 0.5001, 0.5332], ["O", 0.0335, 0.7668, 0.3406], ["O", 0.5047, 0.6571, 0.544], ["O", 0.776, 0.2102, 0.2556], ["Al", 0.7855, 0.9449, 0.6412], ["O", 0.3586, 0.5833, 0.7411], ["O", 0.592, 0.3235, 0.3828], ["O", 0.1298, 0.2098, 0.8828], ["O", 0.3815, 0.9158, 0.6568], ["O", 0.2383, 0.1516, 0.5384], ["O", 0.9003, 0.1157, 0.6421], ["O", 0.2675, 0.5967, 0.4102], ["Si", 0.0008, 0.3324, 0.5359], ["O", 0.7105, 0.8473, 0.591], ["Si", 0.0534, 0.8096, 0.2841], ["O", 0.1511, 0.1758, 0.6253], ["O", 0.2118, 0.9255, 0.4907], ["O", 0.8048, 0.4653, 0.7385], ["Si", 0.022, 0.4194, 0.6888], ["Si", 0.6687, 0.7666, 0.5427], ["Si", 0.682, 0.9146, 0.3559], ["O", 0.5362, 0.8184, 0.3329], ["Si", 0.8626, 0.2708, 0.464], ["Si", 0.8255, 0.1227, 0.2864], ["O", 0.4854, 0.5226, 0.2134], ["O", 0.7379, 0.0671, 0.3359], ["H", 0.5364, 0.1971, 0.2669], ["H", 0.5595, 0.532, 0.194], ["H", 0.0476, 0.6138, 0.2549], ["H", 0.8509, 0.3013, 0.2489], ["H", 0.8153, 0.3825, 0.9064], ["H", 0.8459, 0.0964, 0.8974], ["H", 0.0903, 0.4219, 0.9257], ["H", 0.5209, 0.4342, 0.8673]]}, "structure_after_r2scan": {"lattice_angstrom": [[11.46, 0.0, 0.0], [-5.73, 9.924, 0.0], [0.0, 0.0, 27.813]], "sites_fractional": [["Mo", 0.1698, 0.6798, 0.0684], ["Se", 0.8382, 0.3444, 0.0105], ["Se", 0.8376, 0.3458, 0.1294], ["Mo", 0.3366, 0.0123, 0.0687], ["Se", 0.0023, 0.6785, 0.0084], ["Se", 0.0045, 0.6794, 0.1285], ["Mo", 0.1698, 0.1786, 0.0689], ["Se", 0.8361, 0.8458, 0.0094], ["Se", 0.8369, 0.8455, 0.129], ["Mo", 0.3375, 0.5124, 0.0682], ["Se", 0.0031, 0.1785, 0.0096], ["Se", 0.0037, 0.1782, 0.1294], ["Mo", 0.503, 0.8464, 0.0681], ["Se", 0.1691, 0.5116, 0.0092], ["Se", 0.1721, 0.514, 0.1285], ["Mo", 0.5024, 0.3449, 0.0688], ["Se", 0.1693, 0.0121, 0.0092], ["Se", 0.1698, 0.0116, 0.1287], ["Mo", 0.6699, 0.6802, 0.069], ["Se", 0.3366, 0.3447, 0.0085], ["Se", 0.3351, 0.345, 0.1281], ["Mo", 0.8365, 0.0122, 0.0694], ["Se", 0.5044, 0.6797, 0.0084], ["Se", 0.5025, 0.6811, 0.1275], ["Mo", 0.6702, 0.1788, 0.0695], ["Se", 0.3362, 0.8465, 0.0083], ["Se", 0.3364, 0.8457, 0.1283], ["Mo", 0.8384, 0.5126, 0.069], ["Se", 0.5042, 0.1793, 0.0091], ["Se", 0.5025, 0.1787, 0.1289], ["Mo", 0.0029, 0.8449, 0.0688], ["Se", 0.6704, 0.513, 0.0099], ["Se", 0.6708, 0.5125, 0.1279], ["Mo", 0.004, 0.3449, 0.0698], ["Se", 0.671, 0.0135, 0.009], ["Se", 0.6689, 0.0112, 0.1289], ["Si", 0.8206, 0.4972, 0.6823], ["O", 0.6581, 0.9, 0.411], ["Si", 0.7974, 0.804, 0.8731], ["Si", 0.1938, 0.8588, 0.8576], ["O", 0.0555, 0.4644, 0.5649], ["O", 0.9159, 0.9439, 0.895], ["O", 0.374, 0.6327, 0.8912], ["Si", 0.9837, 0.8634, 0.7944], ["O", 0.6845, 0.4008, 0.5392], ["O", 0.1889, 0.7292, 0.8823], ["O", 0.9494, 0.855, 0.2703], ["Si", 0.9968, 0.649, 0.3786], ["O", 0.0896, 0.422, 0.89], ["Si", 0.408, 0.8866, 0.7925], ["O", 0.8368, 0.546, 0.3783], ["O", 0.1228, 0.5502, 0.7166], ["O", 0.6735, 0.4192, 0.6576], ["Si", 0.326, 0.4048, 0.3125], ["O", 0.6513, 0.7926, 0.8819], ["Si", 0.5438, 0.0116, 0.6485], ["O", 0.0626, 0.7995, 0.8213], ["O", 0.0521, 0.7171, 0.4315], ["O", 0.0078, 0.6944, 0.5292], ["Si", 0.9686, 0.8151, 0.6817], ["O", 0.6408, 0.9556, 0.672], ["O", 0.0571, 0.5513, 0.3645], ["Si", 0.539, 0.272, 0.6601], ["Si", 0.7256, 0.4231, 0.4102], ["O", 0.8825, 0.1864, 0.8931], ["Al", 0.1364, 0.1822, 0.7741], ["O", 0.4984, 0.4317, 0.5173], ["O", 0.4365, 0.261, 0.7016], ["O", 0.6113, 0.771, 0.7412], ["O", 0.573, 0.0225, 0.5906], ["O", 0.8361, 0.1244, 0.4472], ["O", 0.0656, 0.2386, 0.5457], ["O", 0.2966, 0.4832, 0.4933], ["Si", 0.8684, 0.2156, 0.7754], ["O", 0.2683, 0.961, 0.5836], ["O", 0.2901, 0.7668, 0.7606], ["O", 0.4504, 0.718, 0.2475], ["O", 0.3105, 0.2773, 0.7787], ["O", 0.8173, 0.9917, 0.2573], ["Si", 0.2085, 0.5786, 0.3582], ["Si", 0.2365, 0.8632, 0.6312], ["Si", 0.4255, 0.7929, 0.2925], ["O", 0.3508, 0.3049, 0.3441], ["Si", 0.0496, 0.1934, 0.6631], ["O", 0.5307, 0.4982, 0.7423], ["O", 0.5671, 0.4355, 0.888], ["Si", 0.6727, 0.5142, 0.5088], ["O", 0.8885, 0.6547, 0.6717], ["O", 0.234, 0.3468, 0.2642], ["Si", 0.73, 0.5145, 0.8826], ["O", 0.729, 0.6651, 0.5276], ["O", 0.5948, 0.0149, 0.483], ["Al", 0.0848, 0.0389, 0.877], ["Al", 0.5126, 0.2991, 0.5524], ["O", 0.3331, 0.9447, 0.8259], ["O", 0.4491, 0.1316, 0.5236], ["Al", 0.5591, 0.0648, 0.5348], ["O", 0.0316, 0.6838, 0.2502], ["Si", 0.1925, 0.2385, 0.5733], ["Si", 0.2789, 0.0339, 0.5346], ["Si", 0.355, 0.0111, 0.2978], ["O", 0.0765, 0.1595, 0.7166], ["O", 0.9294, 0.2986, 0.7271], ["Si", 0.8141, 0.8588, 0.28], ["O", 0.5237, 0.9824, 0.7558], ["O", 0.2843, 0.6979, 0.3199], ["O", 0.6946, 0.5009, 0.4528], ["O", 0.6869, 0.7256, 0.258], ["Si", 0.238, 0.6078, 0.7576], ["O", 0.0309, 0.382, 0.4736], ["O", 0.9865, 0.8447, 0.7385], ["Al", 0.204, 0.5429, 0.4663], ["Al", 0.4507, 0.231, 0.3477], ["Si", 0.5262, 0.6298, 0.2552], ["Al", 0.0957, 0.629, 0.5614], ["O", 0.1228, 0.8752, 0.6611], ["O", 0.3674, 0.0549, 0.3533], ["O", 0.07, 0.0291, 0.8088], ["O", 0.0948, 0.354, 0.6576], ["O", 0.784, 0.2788, 0.801], ["Al", 0.2179, 0.5989, 0.8684], ["O", 0.7166, 0.875, 0.4976], ["Si", 0.7298, 0.3841, 0.7877], ["O", 0.7929, 0.3381, 0.4346], ["O", 0.8834, 0.8779, 0.6611], ["Si", 0.1124, 0.7582, 0.4852], ["O", 0.4619, 0.5471, 0.3057], ["Si", 0.5023, 0.7161, 0.857], ["O", 0.5877, 0.1614, 0.6675], ["O", 0.1943, 0.6735, 0.4984], ["O", 0.4636, 0.2507, 0.6091], ["Al", 0.6415, 0.9359, 0.7391], ["Si", 0.0301, 0.2625, 0.8683], ["Si", 0.1048, 0.3664, 0.2789], ["O", 0.5667, 0.3106, 0.7822], ["O", 0.7921, 0.4513, 0.9204], ["O", 0.917, 0.4457, 0.6582], ["O", 0.1838, 0.7152, 0.6102], ["O", 0.454, 0.1766, 0.2815], ["O", 0.2023, 0.4395, 0.335], ["O", 0.7958, 0.6728, 0.8962], ["O", 0.9874, 0.222, 0.298], ["O", 0.833, 0.8053, 0.8157], ["O", 0.064, 0.4621, 0.2555], ["O", 0.1861, 0.5422, 0.8097], ["O", 0.3174, 0.3938, 0.5761], ["O", 0.2051, 0.9406, 0.2767], ["O", 0.5079, 0.6127, 0.8178], ["O", 0.7761, 0.4963, 0.8292], ["O", 0.7873, 0.8638, 0.3378], ["Si", 0.7024, 0.9768, 0.4613], ["Si", 0.4562, 0.3361, 0.7532], ["O", 0.8386, 0.2519, 0.5229], ["O", 0.012, 0.2473, 0.8082], ["O", 0.1811, 0.9671, 0.8913], ["O", 0.4798, 0.8263, 0.8279], ["O", 0.4275, 0.9304, 0.2781], ["O", 0.7912, 0.058, 0.7657], ["Si", 0.5067, 0.6206, 0.759], ["Si", 0.401, 0.4986, 0.5332], ["O", 0.0404, 0.7688, 0.3409], ["O", 0.5048, 0.6556, 0.5436], ["O", 0.7722, 0.2022, 0.2531], ["Al", 0.7845, 0.9423, 0.6408], ["O", 0.3567, 0.58, 0.7399], ["O", 0.5962, 0.3241, 0.3798], ["O", 0.1301, 0.209, 0.8814], ["O", 0.3821, 0.9157, 0.6568], ["O", 0.2393, 0.1516, 0.5383], ["O", 0.8997, 0.1127, 0.6415], ["O", 0.271, 0.5987, 0.4103], ["Si", 0.0013, 0.3315, 0.5357], ["O", 0.7119, 0.847, 0.5897], ["Si", 0.0564, 0.8069, 0.2836], ["O", 0.1504, 0.1736, 0.6252], ["O", 0.2099, 0.9232, 0.4915], ["O", 0.805, 0.4638, 0.7391], ["Si", 0.0191, 0.4151, 0.689], ["Si", 0.6687, 0.7654, 0.5416], ["Si", 0.686, 0.9172, 0.3546], ["O", 0.5413, 0.8235, 0.3308], ["Si", 0.8633, 0.2709, 0.4637], ["Si", 0.8304, 0.124, 0.2846], ["O", 0.4922, 0.5119, 0.217], ["O", 0.7464, 0.0705, 0.3351], ["H", 0.5027, 0.211, 0.2516], ["H", 0.5611, 0.5266, 0.1936], ["H", 0.0538, 0.6117, 0.2543], ["H", 0.8389, 0.2924, 0.2431], ["H", 0.7815, 0.3652, 0.9117], ["H", 0.8485, 0.0917, 0.8999], ["H", 0.0674, 0.4178, 0.9241], ["H", 0.5161, 0.4566, 0.8655]]}, "definitions": "The barrier for holes is the channel's valence edge less the insulator's, and that for electrons is the insulator's conduction edge less the channel's. By our own rule, the glass's valence edge passes over one filled level for every 20 anions, which in oxides usually puts it 0.2 to 0.7 eV under the highest, and with nitrogen can put it further. Its conduction edge passes over up to as many empty levels that are spread over fewer than ten atoms.", "run_times": ["r²SCAN and HSE06 on the channel in our DFT code, 2 runs (3 to 12 atoms): 10 to 58 s each on 16 vCPUs (AMD EPYC).", "melt, quench and vibrations of the glass with PET-MAD, 6 runs (116 atoms): 2,184 to 2,346 s each on 4 vCPUs (AMD EPYC).", "r²SCAN relaxation of the glass in our DFT code, 6 runs (116 atoms): 107 to 225 s each on 16 vCPUs (AMD EPYC, Intel Xeon).", "levels of the glass in our DFT code, once with HSE06 and twice with dielectric-dependent PBE0, 6 runs (116 atoms): 189 to 423 s each on 16 vCPUs (AMD EPYC).", "melt and quench of the film with PET-MAD, 16 runs (157 atoms): 2,177 to 3,056 s each on 4 vCPUs (AMD EPYC).", "relaxation of the sheet on the film with PET-MAD and D3, 16 runs (193 atoms): 630 to 1,792 s each on 4 vCPUs (AMD EPYC).", "r²SCAN+rVV10 relaxation of the stack in our DFT code, 16 runs (193 atoms): 75 to 249 s each on 16 vCPUs (AMD EPYC, Intel Xeon)."]}